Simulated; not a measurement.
{"step": "CNH* → NH* + C*", "face": "CoSi(100)", "about": "Part of a network of reactions for the thermal atomic layer deposition of CoSi on itself. The slab was cut from the crystal at rev-vdW-DF2's lattice (a = 4.419 Å), and is 7.5 Å thick, with its lowest 50% of atoms held and Co and Si outermost. In rev-vdW-DF2 it had the lowest surface energy, by only 1 to 3%, of 29 endings of 6 low-index faces that aren't polar, each in its smallest cell, at chemical potentials midway between those of the film's equilibria with its two neighbouring solids. In rev-vdW-DF2's tests of this slab with Cl, CO and an adatom, a finer k-mesh than the energies' moved an energy of adsorption by up to 0.008 eV (0.5%), a wider cell (where the site was the same) by 0.005 eV (0.3%), and more held layers by 0.01 eV (0.7%), where the percentages are of those energies' mean size. The clean slab has no moment in rev-vdW-DF2, but r²SCAN+rVV10 has a magnetic state that is 20 meV an atom lower, which isn't used.", "method": "Plane-wave PAW DFT in our DFT code. rev-vdW-DF2 made the structures and vibrations, from starts that learned potentials proposed, and r²SCAN+rVV10, optB88-vdW and RPBE are single points on those structures. optB88-vdW is close kin to rev-vdW-DF2, so their agreement shows little, and RPBE has no dispersion, so it binds large fragments too weakly. A star marks what is adsorbed. Each fragment is alone in its cell on a clean face, where a film that grows is crowded and rough. Energies are electronic, with no zero-point energy unless they say so. The slab is Co48Si48, with its lowest 48 atoms held, in a cell of 1.17 nm² by 22.5 Å, with a dipole correction. Its k-mesh is 2×2 shifted for structures and 3×3 for energies, which are extrapolated from a Gaussian smearing of 0.2 eV. Each energy had a search for lower electronic states. rev-vdW-DF2's also tested for a magnet, and the other methods have spin only where it found one. Wavenumbers are with the slab held still, so by the reduced mass the stretch of a bond to one of its atoms is too low, by up to about half where that atom is much the lighter. Reactants and products are each at their lowest found, and apart, from runs that aren't among those timed here. Atoms count as bonded within 1.22 times the sum of their covalent radii plus 0.1 Å, and hollows of different stacking aren't told apart.", "search": "The learned potential PET-MAD began 18 scans and 40 guesses with the bonds half made, and refined the lowest, which it also tried at 24 other places. Another learned potential climbed from 32 copies of the lowest tops. DFT tried 3 of the lowest paths, and a lower one may exist. Moves between sites and conformers are taken to be faster than the step. One calculator jumped between all these structures, which is the likely cause of any warning on its trajectory's energy.", "known_errors": ["Against 15 barriers of small molecules on Ru, Rh, Ir and NiAl, derived from measurements (three are those of functionals that match molecular beams, one of them RPBE), the mean absolute error was 0.41 eV (46% of the mean size) in rev-vdW-DF2, 0.50 (55%) in r²SCAN+rVV10, 0.35 (39%) in optB88-vdW and 0.16 (18%) in RPBE. On average rev-vdW-DF2 put the 7 from the gas 0.56 eV (77%) too low, the 5 splittings on the surface 0.29 eV (31%) too low and the 3 recombinations 0.28 eV (22%) too high. In rev-vdW-DF2, 29 differences between them of over 0.2 eV (0.87 on average) were 58% off, and 86% had the right sign. So rev-vdW-DF2 missed our pass mark (0.2 eV and 25%, with differences under 50% off and 85% right in sign). RPBE met it. Trends between faces are barely tested. No measured case had a halogen, a precursor or a large ligand, or was on Mo or a silicide.", "A random 162 steps were searched again on PET-MAD alone, about three times as hard and from another seed. In rev-vdW-DF2 its top was over 0.1 eV lower (about 14% of a typical barrier) in 24, and that much higher in 11. Only 10 of the lower ones were converged saddles that lead to the products, and those were at most 0.5 eV lower.", "As a test of the program alone, VASP made r²SCAN+rVV10 single points on the same structures for 1099 steps of smaller fragments without spin. Its barriers differed from our DFT code's by a mean 0.004 eV (0.6% of their mean size), and by at most 0.03."], "outcome": "The top is a saddle that was converged on DFT's forces, with a negative curvature along its mode. DFT relaxations from its two sides gave the structures before and after it. Those could stop at 0.05 eV/Å, so either may be a shelf and no true minimum.", "top_above_the_reactants_eV": {"rev-vdW-DF2": 1.87, "r²SCAN+rVV10": 1.91, "optB88-vdW": 1.96, "RPBE": 2.24, "range": "0.37 eV, 19% of their mean size (0.09 eV without RPBE)"}, "reaction_energy_eV": {"rev-vdW-DF2": 0.76, "r²SCAN+rVV10": 0.79, "optB88-vdW": 0.71, "RPBE": 1.34, "range": "0.63 eV, 70% of their mean size (0.08 eV without RPBE)", "signs": "agree"}, "rates": {"about": "By transition-state theory, at kT/h over the highest in free energy of the top and the two sides, with no tunnelling, diffusion or count of equivalent paths. Where two fragments meet, a constant is per site, and is to be multiplied by both coverages. The adsorbate's atoms vibrate harmonically on a rigid slab, with imaginary modes and those under 50 cm⁻¹ raised to that, which understates the entropy of what is loosely bound.", "°C": [200, 300, 400], "forward": {"rev-vdW-DF2_zero_point_change_to_the_top_eV": -0.02, "rev-vdW-DF2_prefactor_over_the_top_at_300_°C_per_s": "9.2e+10", "log10_rate_constant_per_s": {"rev-vdW-DF2": [-8.7, -5.3, -2.9], "r²SCAN+rVV10": [-9.1, -5.7, -3.3], "optB88-vdW": [-9.6, -6.1, -3.6], "RPBE": [-12.6, -8.6, -5.7], "range": [3.9, 3.3, 2.8], "range_without_RPBE": [0.9, 0.8, 0.7]}}, "backward": {"rev-vdW-DF2_zero_point_change_to_the_top_eV": -0.05, "rev-vdW-DF2_prefactor_over_the_top_at_300_°C_per_s": "1.1e+13", "log10_rate_constant_per_s": {"rev-vdW-DF2": [1.7, 3.7, 5.2], "r²SCAN+rVV10": [1.6, 3.7, 5.1], "optB88-vdW": [0.3, 2.5, 4.2], "RPBE": [3.9, 5.6, 6.7], "range": [3.6, 3.1, 2.5], "range_without_RPBE": [1.4, 1.2, 1.0]}}}, "in_rev-vdW-DF2": {"apart": {"CNH*": "C to 1 Co", "C*": "C to 3 Co and 2 Si", "NH*": "N to 1 Co and 2 Si"}, "along_the_path": {"before": {"eV_against_the_top_on_the_structures_mesh": -1.13, "parting_C1–N2_Å": 1.33, "bonded": "C to 2 Co and 1 Si; N to 1 Si"}, "top": {"eV_against_the_top_on_the_structures_mesh": 0.0, "parting_C1–N2_Å": 2.09, "bonded": "C to 2 Co and 2 Si; N to 1 Co and 1 Si"}, "after": {"eV_against_the_top_on_the_structures_mesh": -0.35, "parting_C1–N2_Å": 2.97, "bonded": "C to 2 Co and 2 Si; N to 1 Co and 1 Si"}}, "at_the_top": {"bonds_to_the_slab_Å": {"C1–Co(s)": [1.8, 1.82], "C1–Si(s)": [2.11, 2.33], "N2–Si(s)": [1.76], "N2–Co(s)": [1.95]}, "own_bonds_Å": {"N2–H3": 1.02}, "bader_charge_e": -1.82, "bader_charges_e": {"C1": -0.82, "N2": -1.39, "H3": 0.39}, "work_function_eV": {"clean": 4.79, "with_it": 4.67}, "d_band_centre_of_the_bonded_atoms_when_clean_eV": -1.15, "largest_move_of_a_slab_atom_Å": 0.19, "wavenumbers_cm-1": "305i 264 344 467 596 622 636 794 3389", "structure_Å": "C1 0.00 0.00 0.54; N2 1.29 1.52 1.18; H3 1.26 1.60 2.20; Co(s) 0.93 -0.67 -0.87; Si(s) -0.25 1.66 -0.73; Si(s) -0.71 -2.17 0.07; Co(s) -1.72 0.02 0.01; Si(s) 2.51 0.87 0.09; Co(s) 1.30 3.12 0.08"}}, "notes_on_the_results": {"doubts": ["C* moves an atom of the slab by 0.83 Å, so it doesn't simply lie on the face as that was cut."]}, "run_times": ["a search for a fragment's poses with the learned potential PET-MAD (99 atoms): 465 s on 16 vCPUs (AMD EPYC).", "a search for a step's saddles with the learned potential PET-MAD (99 atoms): 1,696 s on 16 vCPUs (AMD EPYC).", "rev-vdW-DF2 search for a saddle and its ends in our DFT code, with the learned potential PET-MAD choosing the steps, 2 runs (99 atoms): 559 to 1,059 s each on 16 vCPUs (AMD EPYC).", "rev-vdW-DF2 relaxation of a slab in our DFT code (96 atoms): 26 s on 16 vCPUs (AMD EPYC).", "rev-vdW-DF2 single point on a slab in our DFT code, with a search for lower electronic states, 3 runs (96 to 99 atoms): 20 to 642 s each on 16 vCPUs (AMD EPYC).", "r²SCAN+rVV10 single point on a slab in our DFT code, with a search for lower electronic states, 2 runs (96 to 99 atoms): 140 to 261 s each on 16 vCPUs (AMD EPYC).", "optB88-vdW single point on a slab in our DFT code, with a search for lower electronic states, 2 runs (96 to 99 atoms): 38 to 112 s each on 16 vCPUs (AMD EPYC).", "RPBE single point on a slab in our DFT code, with a search for lower electronic states, 2 runs (96 to 99 atoms): 33 to 51 s each on 16 vCPUs (AMD EPYC).", "searches for saddles and their ends with a learned potential, and not DFT (99 atoms): 7 s on one shared H100.", "rev-vdW-DF2 force constants of an adsorbate by finite differences in our DFT code (99 atoms): 451 s on 16 vCPUs (Intel Xeon)."]}